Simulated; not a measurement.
{"formula": "C12H14CdCl2N2", "space_group": "P2_1/c", "property": "band gap under pressure", "method": {"name": "r²SCAN+rVV10, from cells of slightly less and more volume with the shape and atoms relaxed, at 0 K", "program": "dft", "known_error": "In our tests of r²SCAN on nine mostly stiff crystals without moments, the gap's dE/d ln V was on average 1.0 eV from the measured one and its dE/dP 7 meV per GPa, though a soft crystal's error per GPa can be many times that."}, "notes": ["Its molecules, chains or layers are only weakly bound to one another, so the modulus, and any slope per GPa, is rough.", "The remaining notes are on the crystal's structure and ground state.", "The gap in r²SCAN+rVV10 is typically 20 to 30% too narrow, by our tests."], "caution": "Some of these results are doubtful; see the notes after them.", "structure": {"cell": {"a": 3.79, "b": 14.585, "c": 11.398, "beta": 88.74}, "sites": [["N", "4e", 0.0087, 0.1563, 0.0525], ["H", "4e", 0.0717, 0.0891, 0.6403], ["H", "4e", 0.0143, 0.5721, 0.1119], ["H", "4e", 0.2279, 0.6979, 0.5989], ["H", "4e", 0.2499, 0.1254, 0.2069], ["H", "4e", 0.2982, 0.2095, 0.7697], ["H", "4e", 0.3609, 0.646, 0.1493], ["H", "4e", 0.4149, 0.5685, 0.031], ["Cd", "2a", 0, 0, 0], ["C", "4e", 0.0544, 0.1604, 0.614], ["C", "4e", 0.1107, 0.7219, 0.5185], ["C", "4e", 0.093, 0.685, 0.9925], ["C", "4e", 0.152, 0.1811, 0.1538], ["C", "4e", 0.1792, 0.228, 0.6876], ["C", "4e", 0.2284, 0.6145, 0.0757], ["Cl", "4e", 0.5104, 0.0339, 0.8419]], "relaxed_in": "r²SCAN+rVV10", "starting_structure": "a measured one from the Crystallography Open Database"}, "values": {"gap_slope_with_pressure_meV_per_GPa": -10.0, "gap_slope_with_log_volume_eV": 0.13, "least_direct_gap_slope_with_log_volume_eV": -0.56, "hydrostatic_bulk_modulus_GPa": 13.2}, "ground_state": {"method": "r²SCAN+rVV10", "program": "dft", "energy_above_hull_meV_per_atom": 148, "band_gap_eV": 3.74, "magnetic_order": "none"}, "notes_on_the_results": {"notes": ["With 2% less and more volume (steps of 0.02 in ln V), and the shape and atoms relaxed, the pressure changes by +0.29 and −0.24 GPa, which is a bulk modulus of 13.2 GPa. Each 1% of volume changes a by 0.28%, b by 0.22% and c by 0.50%, and the angles too.", "The r²SCAN+rVV10 gap changes by −2 meV when squeezed and by +3 meV when stretched, so dE/d ln V is 0.13 eV and dE/dP is −10.0 meV per GPa.", "The least direct gap changes by +11 meV when squeezed and by −11 meV when stretched, so its dE/d ln V is −0.56 eV and its dE/dP is 42.8 meV per GPa.", "A slope of under 1 eV in the volume is within the method's error, so even its sign is unsure.", "The remaining notes are on the crystal's structure and ground state.", "Its volume ends 6% smaller than in the measured structure from which it began. The calculation leaves out thermal and zero-point expansion."]}, "run_times": {"this_property": ["r²SCAN+rVV10 relaxation in a fixed cell, 9 runs (62 atoms, 64 k-points): from 24 s (1 step) to 1.9 min (9 steps) on 16 vCPUs (AMD EPYC), summing to 9.2 min.", "r²SCAN+rVV10 single point with band energies, 3 runs (62 atoms, bands at 33 k-points): from 18 s (16 k-points) to 19 s (20 k-points) on 16 vCPUs (AMD EPYC), summing to 56 s.", "Together these used 2.7 vCPU-hours."]}}